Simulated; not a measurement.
{"formula": "SrPdAgGe2", "space_group": "I-4m2", "property": "surface energy and work function", "of": {"face": "(1 1 2)", "termination": "Ge, with SrPdAg at 0.65 Å beneath it as cut"}, "method": {"name": "r²SCAN on a slab", "program": "dft", "known_error": "In our r²SCAN tests, work functions were 0.2 eV too low on average and up to 0.7 (37 faces of 16 crystals), and five elements' mean surface energies within 21% of measurement; compounds' are untested."}, "notes": ["The surface stress is rough: in our test on one face of a metal, it went from 0.8 to 1.9 N/m with the mesh and the thickness.", "The cut breaks 10.5 Sr–Ge (3.39 Å), 5.2 Ag–Ge (2.59 Å), 5.2 Pd–Ag (3.15 Å), 5.2 Pd–Ge (2.59 Å), 5.2 Sr–Ag (3.42 Å) and 5.2 Sr–Pd (3.42 Å) bonds per nm², for the two new faces together.", "The slab is bare and stoichiometric. A learned potential (PET-OMat) chose its cut and starting positions, from which r²SCAN relaxed it. A reconstruction may have been missed, and no other thickness was tried."], "structure": {"cell": {"a": 4.452, "c": 10.378}, "sites": [["Sr", "2a", 0, 0, 0], ["Pd", "2c", 0, 0.5, 0.25], ["Ag", "2d", 0, 0.5, 0.75], ["Ge", "4e", 0, 0, 0.3785]], "relaxed_in": "r²SCAN", "starting_structure": "a calculated one from the Alexandria database", "slab": {"atoms": 30, "thickness_A": 16.1, "surface_cell": {"a": 6.07, "b": 6.3, "gamma": 90.0}}}, "values": {"surface_energy_J_per_m2": 0.83, "work_function_eV": 3.93, "tensile_surface_stress_averaged_over_directions_N_per_m": 0.4, "outer_atoms_move_out_from_slab_middle_A": {"Ge": 0.03}}, "ground_state": {"method": "r²SCAN", "program": "dft", "energy_above_hull_meV_per_atom": 31, "magnetic_order": "none"}, "run_times": {"this_property": ["The learned potential PET-OMat, first guess at the structure, which DFT may not use (5 atoms): 7 s on 4 vCPUs (Intel Xeon).", "The learned potential PET-OMat, screening and relaxations of candidate slabs, 4 runs (at most 112 atoms): from 50 s (1 face) to 4.1 min (13 faces) on 16 vCPUs (AMD EPYC), summing to 7.1 min.", "r²SCAN relaxation in a fixed cell, 6 runs (cell with vacuum): from 64 s (30 atoms, 36 k-points, 4 steps) to 6.2 min (40 atoms, 30 k-points, 4 steps) on 16 vCPUs, summing to 17 min.", "r²SCAN single point, 9 runs: from 27 s (10 atoms, 1,053 k-points) to 2.5 min (40 atoms, 63 k-points, cell with vacuum) on 16 vCPUs, summing to 11 min.", "r²SCAN single point, 2 runs (5 atoms): 84 s (2,025 k-points) and 2.0 min (2,704 k-points) on 4 vCPUs.", "Together these used 9.4 vCPU-hours.", "These runs were for 6 cuts of its faces together."]}}